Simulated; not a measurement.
{"formula": "LaSb3", "space_group": "Pm-3m", "property": "plasma frequency and Fermi velocity", "method": {"name": "r²SCAN+rVV10", "program": "The DFT code and BoltzTraP2 26.3.1", "known_error": "In our tests on 28 metals, its plasma frequencies missed the measured ones by 13% in the median and were mostly too high, most of all in the magnets Fe and FeSn, at 1.7 and 2.6 times the measured."}, "notes": ["BoltzTraP2 interpolated the bands from 85 irreducible k-points. The sums over the Fermi surface are at 300 K, without spin–orbit coupling. The plasma frequency is Drude's, unscreened. All electrons are taken to have one mean free path λ, which isn't calculated. Correlations that make electrons heavier are left out."], "values": {"plasma_frequency_eV": 7.23, "rms_fermi_velocity_1e5_m_per_s": 9.98, "resistivity_times_mean_free_path_1e-16_ohm_m2": 10.0}, "structure": {"cell": {"a": 4.812}, "sites": [["La", "1a", 0, 0, 0], ["Sb", "3c", 0, 0.5, 0.5]], "relaxed_in": "r²SCAN+rVV10", "starting_structure": "a calculated one from the Alexandria database"}, "ground_state": {"method": "r²SCAN+rVV10", "program": "dft", "energy_above_hull_meV_per_atom": 109, "magnetic_order": "none"}, "notes_on_the_results": {"notes": ["On their own k-mesh, these sums have 0.56 states per eV and atom at the Fermi level."]}, "run_times": {"this_property": ["r²SCAN+rVV10 single point with band energies, 3 runs (4 atoms, 500 k-points): from 6 s (bands at 40 k-points) to 17 s (bands at 320 k-points) on 4 vCPUs (AMD EPYC), summing to 32 s.", "BoltzTraP2, band interpolation and Boltzmann transport, 2 runs (4 atoms, 5 bands): 8 s (40 irreducible k-points) and 9 s (85 irreducible k-points) on 4 vCPUs (AMD EPYC).", "Together these used 3.3 vCPU-minutes."]}}